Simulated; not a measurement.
{"formula": "Mg2Pd2Au", "space_group": "C2/m", "property": "electric field gradients and quadrupole couplings", "method": {"name": "r²SCAN", "program": "our DFT code", "known_error": "These runs use's own PAW data, which differ from the ground state's."}, "notes": ["The gradients are for atoms at rest. Vzz is the tensor's principal value of largest size. A coupling is the size of eQVzz/h, for the isotope's tabulated quadrupole moment Q (Stone, IAEA, INDC(NDS)-0833, 2021).", "Spin–orbit coupling is left out, which can move the gradients at and beside Au. In our tests it moved some heavy elements' by next to nothing, and Bi's in Bi₂Se₃ by over half."], "caution": "Some of these results are doubtful; see the notes after them.", "structure": {"cell": {"a": 8.867, "b": 4, "c": 6.263, "beta": 132.99}, "sites": [["Mg", "4i", 0.4175, 0, 0.2111], ["Pd", "4i", 0.2005, 0, 0.6126], ["Au", "2a", 0, 0, 0]], "relaxed_in": "r²SCAN", "starting_structure": "a calculated one from the Alexandria database"}, "values": {"sites": {"Mg": {"Vzz_1e21_V_per_m2": 0.46, "asymmetry": 0.29, "isotope": "25Mg", "quadrupole_coupling_size_MHz": 2.19, "highest_NQR_line_MHz": 0.648}, "Pd": {"Vzz_1e21_V_per_m2": -2.07, "asymmetry": 0.79, "isotope": "105Pd", "quadrupole_coupling_size_MHz": 33.0, "highest_NQR_line_MHz": 9.05}, "Au": {"Vzz_1e21_V_per_m2": 15.7, "asymmetry": 0.69, "Vzz_axis": "at 48° to its shortest bond (to Mg)", "isotope": "197Au", "quadrupole_coupling_size_MHz": 208, "highest_NQR_line_MHz": 112}}}, "ground_state": {"method": "r²SCAN", "program": "our DFT code", "energy_above_hull_meV_per_atom": 81, "magnetic_order": "none"}, "notes_on_the_results": {"notes": ["By Löwdin's projections in our DFT code, Au's d orbitals hold 9.80 electrons, and dxy + dx²−y² − (dxz + dyz)/2 − dz² is 0.00, with z along the axis of Vzz. These counts move charge from anions to cations, so they compare only between sites with like neighbours, and to about 0.03 electron. A positive imbalance makes Vzz more positive, but uneven p orbitals, which aren't counted, often outweigh it.", "The gradient at Pd is what is left of large parts that cancel. In our repeats of gradients over 0.3 × 10²¹ V/m² that passed our other checks, our DFT code's and VASP's sizes differed by over a quarter at 3 of 36 sites of Pd.", "The gradient at Au is less sure than the known error says. Those of linear gold(I) were 11 to 38% too small, and those of square-planar gold(III) up to 1.9 mm/s off, most of all where the measured one is near zero.", "At Mg and Pd, a coarser mesh of k-points may change the gradient by up to a quarter, or by 0.04 × 10²¹ V/m² where it is small."]}, "run_times": {"this_property": ["Our DFT code, r²SCAN single point with electric field gradients (5 atoms, 5,324 k-points): 71 s on 4 vCPUs (Intel Xeon).", "Our DFT code, r²SCAN single point with electric field gradients on a coarser k-mesh as a check (5 atoms, 2,376 k-points): 42 s on 4 vCPUs (Intel Xeon).", "Our DFT code, r²SCAN single point (5 atoms, 1,215 k-points): 26 s on 4 vCPUs (AMD EPYC).", "Together these used 9.3 vCPU-minutes."]}}